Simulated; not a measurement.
{"formula": "Ca4Nb2O9", "space_group": "P2_1/c", "property": "point defect", "of": {"defect": "Nb vacancy", "site": ["Nb", "4e", 0.3301, 0.5082, 0.1621]}, "method": {"name": "r²SCAN supercell at one k-point, searched from several starting structures in PBEsol, relaxed in VASP, given its energies by single points in our DFT code, corrected for its size, and set against HSE06's band edges", "program": "VASP 6.6.1 for the supercells' structures, with our DFT code for their energies, our DFT code for the band edges and the permittivity, and pydefect 0.10.1 for the correction", "known_error": "This sort of defect wasn't checked systematically, but donors' levels deeper than 0.1 eV were 0.4 eV from measured ones on average, and anion vacancies' 0.6 eV; formation energies were 0.5 eV off for Schottky and Frenkel pairs, nearly all in halides, and a like calculation of neutral oxygen vacancies was 0.8 eV off. All those tests but the oxygen vacancies' had VASP's energies for the supercells, and not our DFT code's. The cells weren't relaxed again in our DFT code, which would usually change the energies only slightly. A capture's relaxation and emission peak are more sensitive to that."}, "notes": ["The remaining notes are on the crystal's structure and ground state.", "In a wide-gap oxide of Ti, V, Nb, Ta, Mo or W, the gap in r²SCAN is typically 0 to 15% below the measured edge of absorption, by our tests."], "caution": "Some of these results are doubtful; see the notes after them.", "structure": {"cell": {"a": 9.82, "b": 5.522, "c": 17.049, "beta": 123.98}, "sites": [["Ca", "2a", 0, 0, 0], ["Ca", "2d", 0.5, 0, 0.5], ["Ca", "4e", 0.0449, 0.0204, 0.3917], ["Ca", "4e", 0.2865, 0.5022, 0.7705], ["Ca", "4e", 0.3776, 0.0165, 0.0738], ["Nb", "4e", 0.1768, 0.5103, 0.3371], ["Nb", "4e", 0.3301, 0.5082, 0.1621], ["O", "4e", 0.0474, 0.7005, 0.7502], ["O", "4e", 0.1244, 0.616, 0.4246], ["O", "4e", 0.1714, 0.1699, 0.5515], ["O", "4e", 0.1995, 0.7019, 0.6291], ["O", "4e", 0.2232, 0.0926, 0.7342], ["O", "4e", 0.2636, 0.2096, 0.4026], ["O", "4e", 0.3798, 0.6778, 0.3989], ["O", "4e", 0.4435, 0.6183, 0.1066], ["O", "4e", 0.479, 0.2133, 0.2175]], "relaxed_in": "r²SCAN", "starting_structure": "a calculated one from the Materials Project"}, "values": {"host_band_gap_eV": 4.95, "stable_charges": null, "transition_levels": [{"charges": "+3/+2", "above_valence_band_eV": 1.49, "below_conduction_band_eV": 3.46}, {"charges": "+2/+1", "above_valence_band_eV": null, "below_conduction_band_eV": null}, {"charges": "+1/-1", "above_valence_band_eV": null, "below_conduction_band_eV": null}, {"charges": "-1/-2", "above_valence_band_eV": 1.77, "below_conduction_band_eV": 3.18}, {"charges": "-2/-3", "above_valence_band_eV": 2.06, "below_conduction_band_eV": 2.89}, {"charges": "-3/-5", "above_valence_band_eV": null, "below_conduction_band_eV": null}], "formation_energy_with_fermi_level_at_valence_band_top_eV": {"+3": 1.48, "+2": 2.98, "+1": null, "0": 6.39, "-1": 7.88, "-2": 9.64, "-3": 11.7, "-4": null, "-5": null}, "formation_energy_with_fermi_level_in_mid_gap_eV": 4.28, "growth_for_these_energies": {"favours_the_defect": "most", "chemical_potentials_from_elements_at_0_K_eV": {"Nb": -8.7}, "in_equilibrium_with": ["O₂ gas at 1000 K and 1 bar", "solid CaO from the Materials Project"]}, "opposite_growth": {"chemical_potentials_from_elements_at_0_K_eV": {"Nb": -0.39}, "in_equilibrium_with": ["solid CaO from the Materials Project", "solid CaNb₂O₄ from the Materials Project"], "adds_to_formation_energy_eV": 8.31}, "unpaired_electrons": {"+3": 0, "+2": 1, "+1": 0, "-1": 0, "-2": 1, "-3": 0, "-5": null}}, "ground_state": {"method": "r²SCAN", "program": "our DFT code", "energy_above_hull_meV_per_atom": 0, "magnetic_order": "none"}, "notes_on_the_results": {"notes": ["Charges from +3 to −5 were calculated, in a supercell of 120 atoms whose images lie 11.0 Å apart. There, at one mean-value k-point, away from Γ, VASP relaxed 86 defect structures with PBEsol, and then, with r²SCAN, the best at each charge that the defect held. A relaxation stops, often at its first step in the second functional, once it is predicted to gain under 4 meV more in the first or 8 meV in the second, and that gain is counted. One that runs out of steps may have up to 50 meV left. The size correction (after Kumagai and Oba) uses a static permittivity of 21 to 51 by axis. Of two sites it is on the one that is lowest at a charge of −5, by 0.05 eV in PBEsol. Its other charges were started only there, and on another site its levels may differ.", "Aligned by the mean electrostatic potential, HSE06's valence-band top lies 0.73 eV below r²SCAN's, and its conduction-band bottom 0.36 eV above r²SCAN's, whose gap is 3.86 eV with the supercell's settings. Unless it is said below, a deep level stays put while those edges move, so its depth changes by that edge's shift.", "The formation energies and levels are from single points in our DFT code with r²SCAN, at the same k-point, on the structures that VASP relaxed: the perfect cell's and the defect's at charges of +3, +2, +1, 0, −1, −2, −3, −4 and −5. The elements' energies are our DFT code's too, as the chemical potentials are. The structures, the spins, the orbitals that decide which states count and the relaxation that follows a capture are VASP's. So are r²SCAN's own gap and band edges above, and the energy by which the perfect crystal traps a carrier, which therefore compares only roughly with the energies here.", "At a charge of −5, its 6 nearest O (at first 1.92 to 2.17 Å away) move by 0.1 to 0.4 Å outwards. At a charge of −3, one Ca atom nearby moves 1.8 Å towards the site, and then has 5 O at 2.18 to 2.29 Å, and two O have formed a bond of 1.50 Å. At a charge of −2, with one unpaired electron and 80% of the atoms' spin on two O, one Ca atom nearby moves 2.6 Å towards the site, and then has 6 O at 2.17 to 2.57 Å, and two O have formed a bond of 1.41 Å. At a charge of −1, one Ca atom nearby moves 2.0 Å towards the site, and then has 5 O at 2.18 to 2.31 Å, and 3 atoms have between them formed 2 O–O bonds of 1.47 Å. At a charge of +2, with one unpaired electron and 87% of the atoms' spin on three O, one O atom nearby moves 2.6 Å, into the empty site, and then has 2 O at 1.43 Å, and 5 atoms have between them formed 3 O–O bonds of 1.37 to 1.44 Å.", "At a charge of +1 it or the atoms near it can rearrange, but the best such structure that was found misses being stable by 0.37 eV where it comes nearest: one O atom nearby moves 2.5 Å, into the empty site, and then has 3 O at 1.44 to 1.48 Å.", "At a charge of 0 and −3 at least one starting structure didn't settle, or rearranged the whole cell, and is left out. At a charge of −3 or above, the vacancy's holes can bond the anions around it in many ways. So further starting structures brought those anions together, or moved one towards the empty site. The most promising new structures, if any, were also relaxed in r²SCAN, and count where it finds them clearly lower. A still lower one isn't ruled out. At a charge of −5 the correction for the cell's size is 1.9 eV. It takes the charge as a point, and hasn't been tested here at so high a charge, so what rests on that state is less sure than usual.", "The closed shell at a charge of +1 came out unstable beside a stable open one, from whose structure it wasn't started. So a lower form or spin of it may have been missed, and its energy and levels aren't settled. A separate search, for the crystal's neutral vacancies, which our DFT code relaxed from a learned potential's guesses, found this defect lower, with a formation energy at the valence-band top of 5.74 eV at a charge of 0, though perhaps on another site. So a stable charge or a level may be missing or wrong here.", "These numbers aren't settled, and are only for information. The charges that came out stable are +3, +2, −1, −2, −3 and −5. With the Fermi level at the valence-band top, the formation energy came out at 4.98 eV at a charge of +1. Counted from the valence-band top, the runs put the level (+2/−1) at 1.63 eV.", "O₂ is taken as no richer than at 1000 K and 1 bar, and all else is at 0 K. With the Fermi level near enough to the conduction-band bottom its energy is below zero, so it would form until it had pushed the Fermi level back.", "The size correction reaches 1.9 eV, so the energy at a charge of −5 is less sure. Its structure at a charge of +3 isn't described here, and may differ by bonds that are broken or made. Only the nearest neighbours are listed, so longer bonds may be left out. In such a compound of Nb, HSE06's gap may be too wide as well as too narrow, and the levels' depths err with it. The edges' error also passes into the formation energies of charged states, and of those with a shallow or localised carrier.", "Separate calculations, on this crystal or similar ones, suggest that, at a charge of −4 or −5, the vacancy may have a lower structure than this search found, in which an atom of another element has left its own site for the empty one. So the values that this is estimated to change most aren't given, and others may be off by some tenths of an eV. The other values and notes are for the structures that were found, which may persist behind a barrier that wasn't calculated."]}, "run_times": {"this_property": ["Our DFT code, r²SCAN single point (60 atoms, 16 k-points): 16 s on 16 vCPUs (AMD EPYC).", "Our DFT code, r²SCAN single point, 10 runs (1 k-point): from 53 s (119 atoms, charged cell) to 6.8 min (119 atoms, spin-polarised, charged cell) on 4 vCPUs (Intel Xeon), summing to 27 min.", "Our DFT code, HSE06 single point with band energies (60 atoms, 8 k-points, bands at 4 k-points): 5.8 min on 32 vCPUs (AMD EPYC).", "Our DFT code, r²SCAN single point with band energies (60 atoms, 30 k-points, bands at 4 k-points): 19 s on 16 vCPUs (AMD EPYC).", "Our DFT code, r²SCAN DFPT Γ-point phonons, permittivity and Born charges with their ground state (60 atoms, 16 k-points, further k-points of its own for the field's response): 6.7 min on 16 vCPUs (AMD EPYC).", "pydefect, finite-size charge corrections, 100 runs: 2 to 8 s each on 4 vCPUs, summing to 5.0 min.", "Its runs, timed or not, include those on the perfect crystal, and any on an element, but not those behind its hull of competing phases."]}}